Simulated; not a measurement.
{"formula": "La3B2N5", "space_group": "P2_1/c", "property": "pair of antisites", "of": {"defect": "B and La on each other's sites", "ends_as": "another defect, in which an exchanged atom lies far from the site that it was given", "charge": 0}, "method": {"name": "r²SCAN supercell, relaxed in a fixed cell", "program": "dft", "known_error": "It wasn't checked against measurement; in our tests larger cells changed it by up to 0.52 eV, and may change it by more where the two atoms aren't neighbours or leave their sites."}, "notes": ["Two nearby atoms of unlike elements, from among B and La, were exchanged in a supercell of 160 atoms that repeats every 12.3 Å, and all atoms were relaxed in the fixed cell.", "Only the neutral defect was calculated, though in a crystal with a gap a charged one may cost less.", "An element's sites are numbered in the order in which the structure lists them.", "The remaining notes are on the crystal's structure and ground state.", "The gap in r²SCAN is typically 20 to 30% too narrow, by our tests."], "caution": "Some of these results are doubtful; see the notes after them.", "structure": {"cell": {"a": 9.688, "b": 14.803, "c": 7.646, "beta": 89.97}, "sites": [["La", "4e", 0.005, 0.1101, 0.1235], ["La", "4e", 0.0112, 0.1121, 0.6296], ["La", "4e", 0.2991, 0.1931, 0.8783], ["La", "4e", 0.3177, 0.5341, 0.138], ["La", "4e", 0.3257, 0.5304, 0.6171], ["La", "4e", 0.3269, 0.7469, 0.8764], ["B", "4e", 0.0944, 0.748, 0.624], ["B", "4e", 0.2305, 0.1055, 0.3761], ["B", "4e", 0.4395, 0.1421, 0.5341], ["B", "4e", 0.4403, 0.1459, 0.2215], ["N", "4e", 0.0549, 0.236, 0.8777], ["N", "4e", 0.1384, 0.0292, 0.3758], ["N", "4e", 0.1572, 0.0208, 0.8686], ["N", "4e", 0.1615, 0.6624, 0.1214], ["N", "4e", 0.1845, 0.6674, 0.6278], ["N", "4e", 0.2869, 0.1385, 0.5454], ["N", "4e", 0.2878, 0.1407, 0.2092], ["N", "4e", 0.4757, 0.6015, 0.837], ["N", "4e", 0.4737, 0.6092, 0.4105], ["N", "4e", 0.4942, 0.6857, 0.1207]], "relaxed_in": "r²SCAN", "starting_structure": "a measured one from the Crystallography Open Database"}, "values": {"energy_to_exchange_two_nearby_atoms_eV": 6.74}, "ground_state": {"method": "r²SCAN", "program": "dft", "energy_above_hull_meV_per_atom": 0, "magnetic_order": "none"}, "notes_on_the_results": {"notes": ["The cheapest pair that stays exchanged is B2–La1 (5.48 Å), whose exchange takes 6.74 eV.", "The exchanged La ends 1.4 Å and the exchanged B ends 1.5 Å from the site that it was given, so the energy is that of what the swap turns into, and not of a plain pair of antisites. The distances that shorten by 0.4 Å or more, to under 3.6 Å, are 1 La–La from 3.88 to 3.35 Å, 1 La–La from 3.78 to 3.38 Å, 2 La–N from 2.79 to 2.36 Å, 1 La–N from 2.90 to 2.33 Å, 1 La–N from 2.90 to 2.48 Å, 1 B–N from 2.50 to 1.47 Å and 21 more, which may include new bonds. In all, 2 La, 1 B and 3 N move by 0.6 to 1.5 Å.", "The crystal's gap in r²SCAN is 1.44 eV, and the swap leaves no level deep in it, and no free electrons or holes.", "A learned potential (PET-OMat) gave DFT its first guesses. It also pushed the atoms around this pair to look for other minima, and the lowest that it reached in that way led DFT to the form that counts. Also relaxed: B2–La1 (5.48 Å) from its first guess, 0.06 eV higher; B2–La4 (3.00 Å), 0.76 eV higher; B1–La4 (3.89 Å) from a pushed guess, 1.05 eV higher; B3–La1 (5.27 Å), 1.30 eV higher; B1–La4 (3.89 Å) from its first guess, 1.54 eV higher; B3–La1 (5.63 Å) from a pushed guess, 1.69 eV higher; B1–La3 (3.90 Å) from its first guess, 1.77 eV higher; B2–La6 (5.18 Å), 1.86 eV higher; B1–La5 (3.92 Å) from its first guess, 1.89 eV higher; B3–La1 (5.63 Å) from its first guess, 1.93 eV higher; B1–La5 (3.92 Å) from a pushed guess, 1.97 eV higher; B1–La3 (3.90 Å) from a pushed guess, 1.97 eV higher; and 2 more. B3–La4 (2.97 Å), B2–La1 (2.92 Å), B3–La4 (3.13 Å), B2–La2 (2.88 Å), B4–La5 (2.95 Å), B3–La5 (3.88 Å), B4–La4 (3.06 Å), B3–La3 (3.04 Å), B4–La3 (3.00 Å), B2–La5 (2.97 Å), B1–La1 (3.01 Å), B2–La3 (3.06 Å), B3–La3 (3.06 Å), B4–La3 (3.04 Å), B1–La1 (2.95 Å), B3–La6 (2.83 Å), B1–La2 (3.02 Å), B4–La6 (2.86 Å), B1–La6 (2.94 Å), B1–La6 (2.97 Å), B1–La2 (2.94 Å) and B4–La5 (3.84 Å) don't count, since on relaxing one of the two atoms goes back to its own site. But the exchange of B3–La4 (2.97 Å) then leaves another defect, with an atom of B 2.9 Å from the nearest B site. That takes only about 3.8 eV, on the relaxation's k-points and with no further check, so the crystal may disorder more easily than its swap suggests. Further pairs were relaxed only with that potential, which puts B2–La5 (5.82 Å), B2–La2 (3.98 Å), B2–La3 (4.07 Å) and 26 more higher, though it can misrank them, but can't rule out B2–La5 (5.89 Å) and another B2–La5 (5.89 Å)."]}, "run_times": {"this_property": ["Choice of a supercell, 2 runs: 1 to 2 s each on 16 vCPUs.", "The learned potential PET-OMat, relaxations of a supercell with an antisite pair, 2 runs (160 atoms): 6.5 min (27 defect positions) and 10 min (36 defect positions) on 16 vCPUs (AMD EPYC).", "r²SCAN relaxation in a fixed cell, 39 runs (160 atoms, 4 k-points): from 85 s (6 steps) to 6.4 min (38 steps) on 16 vCPUs, summing to 2.0 h.", "r²SCAN single point, 79 runs: from 23 s (80 atoms, 8 k-points) to 3.1 min (160 atoms, 4 k-points, spin-polarised) on 16 vCPUs, summing to 2.2 h.", "Together these used 72 vCPU-hours.", "Its runs, timed or not, include those on the perfect crystal."]}}